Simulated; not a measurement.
{"what": "Decomposition of cyclo[CH(CH2CH3)CH2CH2CH2CH2] in the gas", "formula": "C7H14", "about": "The first step by which one uncharged molecule falls into two, in the gas, which competes with atomic layer deposition. Routes of several steps, chains of radicals, reactions between molecules and those on surfaces weren't searched, and any of them can be far faster. The molecule is a precursor, a co-reactant or a possible by-product of a cycle that deposits a conductor, and may never have been made. Formulas show which atoms are joined, and no multiple bonds.", "method": {"program": "The DFT code, in Gaussian basis sets, with all electrons and scalar relativity (X2C), but for the values that are marked as in plane waves.", "search": "The learned potential OrbMol-v2 searched each species' shapes, conformers and spins. It also ranked the breaking of every bond outside a ring, and the usual eliminations, in which an atom or group moves through a ring of up to six to another that then leaves. It sought the saddles of up to six with low products. DFT followed the loss of each ligand from a metal, and what the potential found likeliest of the rest. Retro-ene steps, those that break two bonds of a ring, and most within one alkyl group weren't searched.", "structures": "The lowest few forms of each low spin, and the saddles, were relaxed in PBE0-D3(BJ), which also gave the harmonic vibrations. That used x2c-TZVPPall on C and H, and the energies' basis on other atoms.", "energies": "Single points on those structures, each with a search for lower electronic states, in x2c-TZVPPall (quadruple zeta from K on) with added diffuse functions, and with no counterpoise correction. Open shells are unrestricted, and so is a singlet where that lowers it. Each species has the spin that is lowest in ωB97M-V, which is the main method, and a saddle has the molecule's. ωB97M(2) is a double hybrid, which can fail badly for a partly filled d shell.", "CCSD(T)": "On restricted Hartree–Fock orbitals, in x2c-TZVPPall, plus MP2's change on going to x2c-QZVPPall with added diffuse functions. Hf to Hg instead have cc-pwCVTZ-PP and cc-pwCVQZ-PP, with core potentials. The valence is correlated, with any shells just under it. It isn't extrapolated to a complete basis.", "plane_waves": "Four functionals that are used on metals' surfaces are shown for comparison, and enter no rate. They are PAW single points on the same structures and spins, with 10 Å or more between periodic images, and cutoffs centred on 510 or 570 eV. RPBE has no dispersion, and optB88-vdW is close kin to rev-vdW-DF2, so their agreement shows little.", "thermal_terms": "An ideal gas of rigid rotors with unscaled harmonic vibrations, in one conformer. The entropy of modes under about 100 cm⁻¹ is damped by Grimme's formula. All the methods share these terms, and the spin–orbit shift.", "charges_and_bond_orders": "Intrinsic charges come from the DFT code's own form of intrinsic atomic orbitals, and bond orders are Wiberg–Mayer indices in similar orbitals.", "rates": "A channel with a saddle has transition-state theory's rate, with no tunnelling. One without is a rough ceiling, as no path was calculated: the equilibrium constant, times the rate at which its products would rejoin at every collision of hard spheres 5 Å across. That ceiling and kT/h cap every channel. A barrier to rejoining, a change of spin or the need to line up can make the real rate lower by powers of ten. Each is then slowed to 100 Pa of N2 by Lindemann and Hinshelwood's formula, with strong collisions and harmonic states. They're forward rates alone, and an error of 10 kJ/mol changes one 8-fold at 300 °C. The shared entropies' error can be tenfold too, and isn't in the spread."}, "check_against_measurements": "On 36 measured main-group bond enthalpies (nearly all to H, halogens or alkyls, and none of them to Ga or In), ωB97M-V is off by a mean of 10 kJ/mol (3.1%), and passes the marks that were set beforehand. Against 5 measured rates of silanes' and aluminium alkyls' eliminations at high pressure, the rates were off by a mean factor of 18.1 in ωB97M-V, 19.8 in PBE0-D3(BJ) and 86.0 in r²SCAN-D4. As free-energy barriers, in ωB97M-V, 8 differences between them of over 0.2 eV (0.68 on average) were 29% off, and 100% had the right sign. So ωB97M-V missed our pass mark (tenfold, with differences under 50% off and 85% right in sign). No transition metal's rate was checked, nor the slowing at low pressure.", "searched": {"starts_of_the_molecule": 24, "channels_ranked_by_the_learned_potential": 12, "saddles_sought": 5, "saddles_that_it_found": 3}, "doubts": ["A molecule with a ring or a multiple bond often falls apart fastest by a shift of hydrogen, a retro-ene step or its ring's opening, which the total lacks.", "Some of these results are doubtful; see the notes after them."], "channels": [{"reaction": "cyclo[CH(CH2CH3)CH2CH2CH2CH2] → cyclo[CH2CH2CH2CH2CH] + C2H5", "how": "a covalent bond breaks", "products_less_the_molecule": {"enthalpy_at_298_K_kJ_per_mol": {"ωB97M-V": 352.8, "PBE0-D3(BJ)": 335.9, "r²SCAN-D4": 309.5, "ωB97M(2)": 360.7, "CCSD(T)": 354.3}, "agreement": "They agree on its sign, and span 51 kJ/mol, or 14% of ωB97M-V's.", "the_same_in_plane_waves": {"rev-vdW-DF2": 338.1, "r²SCAN+rVV10": 311.6, "optB88-vdW": 331.8, "RPBE": 292.6}, "PBE0-D3(BJ)_entropy_at_298_K_and_1_bar_J_per_mol_K": 193}, "ceiling_on_the_forward_rate_at_300_°C": {"log10_per_s_in_100_Pa_of_N2": {"ωB97M-V": -11.9, "PBE0-D3(BJ)": -10.4, "r²SCAN-D4": -8.0, "ωB97M(2)": -12.7, "CCSD(T)": -12.1}, "in_ωB97M-V": {"at_high_pressure": {"log10_per_s": -11.9, "Arrhenius_energy_kJ_per_mol": 355, "log10_of_the_prefactor_per_s": 20.4}, "log10_of_the_share_of_10_Pa_of_this_reactant_that_this_step_alone_would_split_at_equilibrium": -8.9}}}, {"reaction": "cyclo[CH(CH2CH3)CH2CH2CH2CH2] → cyclo[CH(CH2)CH2CH2CH2CH2] + CH3", "how": "a covalent bond breaks", "products_less_the_molecule": {"enthalpy_at_298_K_kJ_per_mol": {"ωB97M-V": 375.1, "PBE0-D3(BJ)": 363.6, "r²SCAN-D4": 336.2, "ωB97M(2)": 379.1, "CCSD(T)": 369.9}, "agreement": "They agree on its sign, and span 43 kJ/mol, or 11% of ωB97M-V's.", "the_same_in_plane_waves": {"rev-vdW-DF2": 365.4, "r²SCAN+rVV10": 337.9, "optB88-vdW": 357.2, "RPBE": 328.5}, "PBE0-D3(BJ)_entropy_at_298_K_and_1_bar_J_per_mol_K": 176}, "ceiling_on_the_forward_rate_at_300_°C": {"log10_per_s_in_100_Pa_of_N2": {"ωB97M-V": -14.8, "PBE0-D3(BJ)": -13.8, "r²SCAN-D4": -11.3, "ωB97M(2)": -15.2, "CCSD(T)": -14.4}, "in_ωB97M-V": {"at_high_pressure": {"log10_per_s": -14.8, "Arrhenius_energy_kJ_per_mol": 377, "log10_of_the_prefactor_per_s": 19.5}, "log10_of_the_share_of_10_Pa_of_this_reactant_that_this_step_alone_would_split_at_equilibrium": -10.4}}}, {"reaction": "cyclo[CH(CH2CH3)CH2CH2CH2CH2] → cyclo[C(CH2CH3)CH2CH2CH2CH] + H2", "how": "an elimination", "products_less_the_molecule": {"enthalpy_at_298_K_kJ_per_mol": {"ωB97M-V": 107.7, "PBE0-D3(BJ)": 114.2, "r²SCAN-D4": 103.4, "ωB97M(2)": 108.5, "CCSD(T)": 104.3}, "agreement": "They agree on its sign, and span 11 kJ/mol, or 10% of ωB97M-V's.", "the_same_in_plane_waves": {"rev-vdW-DF2": 91.4, "r²SCAN+rVV10": 104.8, "optB88-vdW": 89.1, "RPBE": 79.4}, "PBE0-D3(BJ)_entropy_at_298_K_and_1_bar_J_per_mol_K": 117}, "saddle": "In 48 tries the learned potential found no saddle that joins these, which doesn't show that there is none. It has no rate."}], "these_channels_together": {"conditions": "10 Pa of the vapour in 100 Pa of N2. In ωB97M-V at 300 °C the fastest is cyclo[CH(CH2CH3)CH2CH2CH2CH2] → cyclo[CH2CH2CH2CH2CH] + C2H5, which has only a ceiling. It's for single molecules, with no oligomer counted.", "fastest_of_them_at_300_°C": "the same in every method", "log10_of_the_ceiling_on_the_forward_rate_per_s": {"100 °C": {"ωB97M-V": -29.3, "PBE0-D3(BJ)": -26.9, "r²SCAN-D4": -23.2, "ωB97M(2)": -30.4, "CCSD(T)": -29.5}, "200 °C": {"ωB97M-V": -18.8, "PBE0-D3(BJ)": -16.9, "r²SCAN-D4": -14.0, "ωB97M(2)": -19.6, "CCSD(T)": -18.9}, "300 °C": {"ωB97M-V": -11.9, "PBE0-D3(BJ)": -10.4, "r²SCAN-D4": -8.0, "ωB97M(2)": -12.7, "CCSD(T)": -12.1}, "400 °C": {"ωB97M-V": -7.1, "PBE0-D3(BJ)": -5.8, "r²SCAN-D4": -3.8, "ωB97M(2)": -7.7, "CCSD(T)": -7.2}}, "spread_across_methods_in_powers_of_ten": {"100 °C": 7.2, "200 °C": 5.6, "300 °C": 4.7, "400 °C": 4.0}, "°C_at_which_the_ceiling_on_the_forward_rate_reaches_0.01_per_s": {"ωB97M-V": 555, "PBE0-D3(BJ)": 515, "r²SCAN-D4": 455, "ωB97M(2)": 570, "CCSD(T)": 555}, "°C_at_which_cyclo[CH(CH2CH3)CH2CH2CH2CH2] → cyclo[CH2CH2CH2CH2CH] + C2H5_alone_would_split_1%_of_10_Pa_of_its_reactant_at_equilibrium": {"ωB97M-V": 720, "PBE0-D3(BJ)": 675, "r²SCAN-D4": 600, "ωB97M(2)": 745, "CCSD(T)": 725}}, "species": [{"species": "cyclo[CH(CH2CH3)CH2CH2CH2CH2]", "spin_in_ωB97M-V": "singlet", "in_PBE0-D3(BJ)": {"bond_lengths_Å": {"C–H": [1.09, 1.1], "C–C": [1.52, 1.53, 1.54]}, "dipole_moment_D": 0.07, "highest_filled_level_eV": -8.59, "orbital_gap_eV": 8.46, "zero_point_energy_kJ_per_mol": 518.2, "entropy_at_298_K_J_per_mol_K": 367, "atoms_Å": "C 0.000 0.000 0.000; H 0.535 0.111 -0.945; H 0.124 0.929 0.560; H -1.062 -0.107 -0.234; C 0.507 -1.196 0.788; H 1.573 -1.069 1.007; H -0.001 -1.235 1.757; C 0.316 -2.523 0.075; H -0.754 -2.653 -0.141; C 1.094 -2.667 -1.235; H 2.091 -2.236 -1.096; H 0.631 -2.132 -2.065; C 1.198 -4.181 -1.491; H 0.534 -4.493 -2.299; H 2.208 -4.456 -1.799; C 0.805 -4.862 -0.164; H 1.481 -5.674 0.108; H -0.193 -5.298 -0.247; C 0.786 -3.738 0.867; H 1.799 -3.547 1.242; H 0.156 -3.957 1.732"}}, {"species": "C2H5", "spin_in_ωB97M-V": "doublet", "in_PBE0-D3(BJ)": {"bond_lengths_Å": {"C–H": [1.08, 1.09, 1.1], "C–C": [1.48]}, "atoms_Å": "C 0.000 0.000 0.000; H -0.534 0.409 0.847; H -0.582 -0.301 -0.861; C 1.445 -0.302 0.085; H 1.968 0.394 0.744; H 1.925 -0.270 -0.895; H 1.629 -1.309 0.488"}}, {"species": "cyclo[CH2CH2CH2CH2CH]", "spin_in_ωB97M-V": "doublet", "in_PBE0-D3(BJ)": {"bond_lengths_Å": {"C–H": [1.08, 1.09, 1.1], "C–C": [1.49, 1.53]}, "atoms_Å": "C 0.000 0.000 0.000; H -0.799 -0.490 -0.540; C -0.006 0.241 1.469; H 0.162 -0.694 2.025; H -0.955 0.641 1.839; C 1.170 1.203 1.678; H 1.609 1.136 2.675; H 0.828 2.232 1.537; C 2.150 0.832 0.566; H 2.880 1.615 0.359; H 2.703 -0.068 0.849; C 1.245 0.518 -0.632; H 1.045 1.433 -1.210; H 1.698 -0.187 -1.337"}}, {"species": "cyclo[CH(CH2)CH2CH2CH2CH2]", "spin_in_ωB97M-V": "doublet", "in_PBE0-D3(BJ)": {"bond_lengths_Å": {"C–H": [1.08, 1.09, 1.1], "C–C": [1.48, 1.53, 1.54]}, "atoms_Å": "C 0.000 0.000 0.000; H -0.949 -0.387 0.346; H 0.043 1.040 -0.302; C 1.168 -0.876 -0.218; H 1.040 -1.804 0.352; C 2.515 -0.248 0.159; H 2.663 -0.197 1.239; H 2.532 0.780 -0.215; C 3.576 -1.097 -0.557; H 4.052 -1.794 0.135; H 4.373 -0.471 -0.963; C 2.825 -1.861 -1.668; H 2.773 -2.924 -1.425; H 3.318 -1.783 -2.638; C 1.417 -1.269 -1.686; H 0.662 -1.954 -2.073; H 1.385 -0.363 -2.300"}}, {"species": "CH3", "spin_in_ωB97M-V": "doublet", "in_PBE0-D3(BJ)": {"bond_lengths_Å": {"C–H": [1.08]}, "atoms_Å": "C 0.000 0.000 0.000; H 0.208 0.568 0.894; H -0.318 -1.029 0.076; H 0.110 0.460 -0.970"}}, {"species": "cyclo[C(CH2CH3)CH2CH2CH2CH]", "spin_in_ωB97M-V": "singlet", "in_PBE0-D3(BJ)": {"bond_lengths_Å": {"C–H": [1.08, 1.09, 1.1], "C–C": [1.33, 1.49, 1.5, 1.51, 1.52, 1.53, 1.54]}, "atoms_Å": "C 0.000 0.000 0.000; H 0.501 -0.133 0.961; H -0.040 1.070 -0.211; H -1.026 -0.359 0.107; C 0.728 -0.745 -1.103; H 0.231 -0.565 -2.065; H 1.736 -0.330 -1.229; C 0.846 -2.216 -0.904; C 0.385 -2.951 0.106; H -0.163 -2.560 0.954; C 0.652 -4.415 -0.082; H 1.025 -4.904 0.821; H -0.271 -4.941 -0.358; C 1.679 -4.432 -1.225; H 1.565 -5.289 -1.889; H 2.684 -4.483 -0.801; C 1.503 -3.088 -1.942; H 2.449 -2.672 -2.300; H 0.852 -3.173 -2.821"}}, {"species": "H2", "spin_in_ωB97M-V": "singlet", "in_PBE0-D3(BJ)": {"bond_lengths_Å": {"H–H": [0.74]}, "atoms_Å": "H 0.000 0.000 0.000; H -0.017 0.678 -0.309"}}], "relaxed_again_in_plane_waves": {"method": "From the same search, relaxed in rev-vdW-DF2 with the spin held, and with vibrations by finite differences. Its entropy is harmonic, at 1 bar, with softer modes raised to 50 cm⁻¹.", "species": [{"species": "cyclo[CH(CH2CH3)CH2CH2CH2CH2]", "in_rev-vdW-DF2": {"spin": "singlet", "entropy_at_298_K_J_per_mol_K": 366, "wavenumbers_cm⁻¹_(imaginary_as_negative)": "7 102 153 208 251 381 416 526 607 738 764 802 848 876 916 924 938 957 1012 1024 1025 1087 1116 1165 1174 1191 1226 1241 1256 1276 1279 1292 1300 1323 1343 1364 1432 1434 1442 1444 1451 1456 1466 2875 2909 2915 2924 2939 2944 2944 2960 2978 2983 2992 3001 3005 3010"}}]}, "notes_on_the_results": {"doubts": ["The total lacks cyclo[CH(CH2CH3)CH2CH2CH2CH2] → cyclo[C(CH2CH3)CH2CH2CH2CH] + H2, which has no rate but may be faster."]}, "run_times": ["search over shapes, conformers and spins, with the learned potential OrbMol-v2, 7 runs (2 to 21 atoms): 13 to 35 s each on 4 vCPUs (AMD EPYC, Intel Xeon).", "rev-vdW-DF2 relaxations and vibrations in plane waves, in the DFT code (21 atoms): 2,126 s on 8 vCPUs (AMD EPYC).", "single points in four functionals in plane waves, in the DFT code, 8 runs (2 to 21 atoms): 44 to 235 s each on 8 vCPUs (AMD EPYC).", "PBE0-D3(BJ) relaxations and vibrations, in the DFT code, 3 runs (17 to 21 atoms): 58 to 97 s each on 8 vCPUs (AMD EPYC).", "single points in four functionals, with PBE0's charges and bond orders, in the DFT code, 3 runs (17 to 21 atoms): 47 to 69 s each on 8 vCPUs (AMD EPYC).", "survey of the ways to fall apart, with the learned potential OrbMol-v2 (21 atoms): 84 s on 4 vCPUs (AMD EPYC).", "CCSD(T) in a triple-zeta basis, and MP2 in a quadruple-zeta one, in the DFT code, 4 runs (14 to 21 atoms): 122 to 327 s each on 16 vCPUs (AMD EPYC).", "PBE0-D3(BJ) relaxations and vibrations, in the DFT code, 4 runs (2 to 14 atoms): 4 to 66 s each on 4 vCPUs (AMD EPYC).", "single points in four functionals, with PBE0's charges and bond orders, in the DFT code, 4 runs (2 to 14 atoms): 6 to 67 s each on 4 vCPUs (AMD EPYC).", "CCSD(T) in a triple-zeta basis, and MP2 in a quadruple-zeta one, in the DFT code, 3 runs (2 to 7 atoms): 3 to 9 s each on 4 vCPUs (AMD EPYC).", "search for a saddle point, with the learned potential OrbMol-v2, 5 runs (21 atoms): 275 to 501 s each on 4 vCPUs (AMD EPYC, Intel Xeon)."]}